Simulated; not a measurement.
{"formula": "SrAg2GeSe2S2", "space_group": "C2", "property": "elastic stiffness", "method": {"name": "r²SCAN, from the stresses under strains of about 1% with the atoms relaxed, at 0 K", "program": "dft", "known_error": "In our tests of r²SCAN on semiconductors and insulators without moments, the bulk modulus was typically 6% from the measured one (167 crystals), and the shear modulus 4%, mostly too high (57)."}, "notes": ["The constants are the independent ones, in Voigt's notation, with x along a and y in the plane of a and b.", "The first three moduli are a polycrystal's, as Hill's means of Reuss's and Voigt's bounds, and they give the sound speeds and the Debye temperature. The hydrostatic bulk modulus is a single crystal's, in the limit of zero pressure. The minimum conductivity is Cahill's estimate of what vibrations alone would carry in the same solid fully disordered, at high temperature, and isn't the crystal's.", "An elastically stable crystal can still have unstable vibrations.", "The remaining notes are on the crystal's structure and ground state.", "r²SCAN puts Cu's and Ag's filled d levels too high, so such a compound's gap is typically 0.6 to 1.1 eV too narrow, and can close."], "values": {"bulk_modulus_GPa": 40.8, "shear_modulus_GPa": 15.8, "young_modulus_GPa": 42.0, "poisson_ratio": 0.33, "elastically_stable": true, "elastic_constants_GPa": {"C11": 68.0, "C12": 29.2, "C13": 37.2, "C22": 52.8, "C23": 31.9, "C33": 76.3, "C44": 20.3, "C55": 16.5, "C66": 13.7, "C15": -14.1, "C25": -2.8, "C35": -11.3, "C46": -0.7}, "density_g_per_cm3": 5.13, "hydrostatic_bulk_modulus_GPa": 37.8, "bulk_modulus_bounds_GPa": [37.8, 43.7], "shear_modulus_bounds_GPa": [15.0, 16.7], "universal_anisotropy_index": 0.73, "bulk_over_shear_modulus": 2.58, "young_moduli_along_x_y_z_GPa": [39.3, 34.4, 47.9], "linear_compressibilities_along_x_y_z_per_TPa": [9.83, 10.7, 5.98], "longitudinal_sound_speed_km_per_s": 3.47, "transverse_sound_speed_km_per_s": 1.76, "mean_sound_speed_km_per_s": 1.97, "debye_temperature_K": 203, "minimum_lattice_thermal_conductivity_W_per_m_K": 0.46}, "structure": {"cell": {"a": 9.844, "b": 7.836, "c": 6.949, "beta": 133.79}, "sites": [["Ag", "2a", 0, 0, 0], ["Ag", "2a", 0, 0.3831, 0], ["Sr", "2b", 0, 0.6767, 0.5], ["Ge", "2b", 0, 0.1652, 0.5], ["Se", "4c", 0.1954, 0.3387, 0.885], ["S", "4c", 0.1822, 0.0056, 0.4912]], "relaxed_in": "r²SCAN", "starting_structure": "a calculated one from the Open Quantum Materials Database"}, "ground_state": {"method": "r²SCAN", "program": "dft", "energy_above_hull_meV_per_atom": 8, "magnetic_order": "none"}, "run_times": {"this_property": ["r²SCAN relaxation in a fixed cell for the elastic constants, 9 runs (8 atoms, 294 k-points): from 23 s (3 steps) to 60 s (5 steps) on 16 vCPUs (AMD EPYC), summing to 5.9 min."]}}